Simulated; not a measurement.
{"formula": "LiAcOI2", "space_group": "P4/nmm", "property": "refractive index and optical absorption", "method": {"name": "r²SCAN+rVV10 by independent particles, moved to HSE06's gap, without excitons, local fields, phonons or spin–orbit coupling", "program": "dft", "known_error": "In our tests on 54 crystals with direct gaps over 1.2 eV, it missed the refractive index measured below the gap by 3% on average, while Abbe numbers were about a quarter too high, and absorption near the edge was often only half the measured."}, "notes": ["If p, d or f levels of I form a band edge, spin–orbit coupling mixes them, which can brighten a weak or forbidden transition, though not one that parity forbids, and can shrink the spread between polarisations.", "The remaining notes are on the crystal's structure and ground state.", "The gap in r²SCAN+rVV10 is typically 20 to 30% too narrow, by our tests.", "With spin–orbit coupling a gap in r²SCAN+rVV10 is usually too narrow, so it needn't be nearer the real one than the gap without."], "caution": "Some of these results are doubtful; see the notes after them.", "values": {"refractive_index_at_long_wavelengths": 2.05, "electronic_permittivity": 4.19, "refractive_index_at_589_nm": 2.1, "refractive_index_at_589_nm_by_polarisation": {"across c": 2.11, "along c": 2.08}, "birefringence_at_long_wavelengths": 0.03, "birefringence_at_589_nm": 0.031, "abbe_number": 27, "onset_of_direct_absorption_at_1_per_μm_eV": 5.07, "onset_above_band_gap_eV": 0.85, "onset_of_direct_absorption_at_10_per_μm_eV": 5.41, "direct_absorption_at_589_nm_per_μm": 0, "efficiency_of_an_ideal_solar_cell_0.5_μm_thick_by_direct_absorption_percent": 0.0}, "structure": {"origin_choice": 2, "cell": {"a": 4.279, "c": 15.14}, "sites": [["Li", "2c", 0.25, 0.25, 0.4153], ["Ac", "2c", 0.25, 0.25, 0.9173], ["O", "2a", 0.75, 0.25, 0], ["I", "2c", 0.25, 0.25, 0.205], ["I", "2c", 0.25, 0.25, 0.6023]], "relaxed_in": "r²SCAN+rVV10", "starting_structure": "a calculated one from the Alexandria database"}, "ground_state": {"method": "r²SCAN+rVV10", "program": "dft", "energy_above_hull_meV_per_atom": 10, "magnetic_order": "none"}, "notes_on_the_results": {"notes": ["Every transition is moved up by 0.53 eV, which makes the least direct gap 4.26 eV, as in HSE06. The band gap in HSE06 is 4.22 eV, and without phonons nothing is absorbed between the two.", "The transition across r²SCAN+rVV10's least direct gap, at Γ, is forbidden or nearly so: its Kane energy 2|p|²/m is under 0.01 eV. The first transition at that point whose mean Kane energy is 1 eV or more lies 0.78 eV higher.", "Direct absorption that is under 1 per μm, but can still matter in a thick piece, begins at the least direct gap of 4.26 eV.", "Some polarisation reaches 1 per μm at 4.86 eV, but from 4.89 to 5.06 eV none does, and only at 5.09 eV do they all. By axis, it is first reached at 5.07 eV across c and 4.86 eV along c. In between, the strongest absorption falls back to 0.78 per μm, at 5.00 eV.", "Up to 11 eV, the mean ε₂, smoothed by 0.1 eV, has a peak of 9.2 at 8.1 eV.", "Spin–orbit coupling, which is left out, narrows the least direct gap by 0.35 eV, and may move the onsets by as much.", "A weaker band lies below the main absorption, and the onset at 1 per μm may be either's.", "The onsets share the error of HSE06's gap. In our tests on crystals other than halides to which it gave 4 to 6 eV, HSE06 missed 14 measured band gaps by 0.4 eV on average, nearly always too narrow, and 28 edges of absorption by as much, either way.", "The remaining notes are on the crystal's structure and ground state.", "The crystal's strongest bonds, judged by their lengths, formed layers before its relaxation, and now form a three-dimensional network."]}, "run_times": {"this_property": ["HSE06 single point with band energies (10 atoms, 18 k-points, bands at 4 k-points): 16 s on 16 vCPUs (Intel Xeon).", "r²SCAN+rVV10 single point with independent-particle optics, 2 runs (10 atoms, 64 k-points): 41 s (1 k-point for the optics, 49 empty bands) and 6.0 min (74 empty bands, k·p interpolation between the k-points) on 4 vCPUs (Intel Xeon).", "Together these used 31 vCPU-minutes."]}}